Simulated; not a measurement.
{"formula": "Sc2Zn15Ga2", "space_group": "R-3m", "property": "electric field gradients and quadrupole couplings", "method": {"name": "r²SCAN", "program": "dft", "known_error": "In our tests on 74 crystals, 83 quadrupole couplings of various elements lay typically 10% from the measured ones, and within 25% four times in five, though small ones can be far off."}, "notes": ["The gradients are for atoms at rest. Vzz is the tensor's principal value of largest size. A coupling is the size of eQVzz/h, for the isotope's tabulated quadrupole moment Q (Stone, IAEA, INDC(NDS)-0833, 2021). A site's number counts its element's sites in the structure's order."], "caution": "Some of these results are doubtful; see the notes after them.", "structure": {"cell": {"a": 8.845, "c": 12.741}, "sites": [["Sc", "6c", 0, 0, 0.3314], ["Zn", "9d", 0.5, 0, 0.5], ["Zn", "18f", 0.3165, 0, 0], ["Zn", "18h", 0.1606, 0.8394, 0.4911], ["Ga", "6c", 0, 0, 0.0992]], "relaxed_in": "r²SCAN", "starting_structure": "a calculated one from the Alexandria database"}, "values": {"sites": {"Sc": {"Vzz_1e21_V_per_m2": 0.81, "asymmetry": 0.0, "isotope": "45Sc", "quadrupole_coupling_size_MHz": 4.3, "highest_NQR_line_MHz": 0.922}, "Zn1": {"Vzz_1e21_V_per_m2": 2.0, "asymmetry": 0.79, "isotope": "67Zn", "quadrupole_coupling_size_MHz": 5.9, "highest_NQR_line_MHz": 1.61}, "Zn2": {"Vzz_1e21_V_per_m2": 3.92, "asymmetry": 0.31, "isotope": "67Zn", "quadrupole_coupling_size_MHz": 11.6, "highest_NQR_line_MHz": 3.4}, "Zn3": {"Vzz_1e21_V_per_m2": -1.1, "asymmetry": 0.82, "isotope": "67Zn", "quadrupole_coupling_size_MHz": 3.24, "highest_NQR_line_MHz": 0.881}, "Ga": {"Vzz_1e21_V_per_m2": -7.09, "asymmetry": 0.0, "Vzz_axis": "along c (towards a neighbouring Ga)", "isotope": "69Ga", "quadrupole_coupling_size_MHz": 29.3, "highest_NQR_line_MHz": 14.7}}}, "ground_state": {"method": "r²SCAN", "program": "dft", "energy_above_hull_meV_per_atom": 18, "magnetic_order": "none"}, "notes_on_the_results": {"notes": ["By Löwdin's projections, Ga's p orbital along the axis of Vzz holds 1.04 electrons, and the two across it 1.11 each on average. These counts move charge from anions to cations, so they compare only between sites with like neighbours, and to about 0.03 electron. In our tests an imbalance of under 0.2 electron followed the gradient poorly.", "At Sc, Zn1, Zn2 and Zn3, a coarser mesh of k-points may change the gradient by up to a quarter, or by 0.04 × 10²¹ V/m² where it is small.", "Where the asymmetry is near 1, Vzz's sign and axis say little."]}, "run_times": {"this_property": ["r²SCAN single point with electric field gradients, 2 runs (19 atoms): 13 s (704 k-points) and 20 s (400 k-points) on 16 vCPUs.", "r²SCAN single point (19 atoms, 400 k-points): 13 s on 16 vCPUs (AMD EPYC).", "Together these used 12 vCPU-minutes."]}}